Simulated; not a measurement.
{"formula": "CoIrAsO6", "space_group": "P-31c", "property": "Mössbauer parameters", "of": {"nucleus": "193Ir"}, "method": {"name": "r²SCAN", "program": "dft", "known_error": "These runs use the DFT code's usual PAW data, as the ground state did."}, "notes": ["The hyperfine field rests on the calculated magnetic order, leaves out its orbital and dipolar parts, which can be as large, and isn't given as a value. It has hardly been tested at this nucleus, and may be several times off.", "Spin–orbit coupling is left out, which can move the gradients at and beside Ir. In our tests it moved some heavy elements' by next to nothing, and Bi's in Bi₂Se₃ by over half.", "The gradients are those of the magnetic state, whose order, uneven filling of the orbitals or slight distortion can give a site a gradient or an asymmetry that the structure's symmetry forbids.", "The gradient at Ir depends on how its open d shell is filled, which spin–orbit coupling, left out here, can change. In our tests on four salts of Fe with nearly degenerate d orbitals, the splittings were mostly 1.6 to 3 times too large.", "The remaining notes are on the crystal's structure and ground state.", "The magnetic orders were compared without spin–orbit coupling, which is strong on Ir, and can change which is lowest.", "r²SCAN+U can choose the wrong magnetic order, or give one to a crystal that really has none."], "caution": "The crystal's structure or ground state is in some doubt; see the notes after the results.", "structure": {"cell": {"a": 4.98, "c": 8.719}, "sites": [["Co", "2b", 0, 0, 0], ["Ir", "2c", "1/3", "2/3", 0.25], ["As", "2d", "2/3", "1/3", 0.25], ["O", "12i", 0.0165, 0.3623, 0.6344]], "relaxed_in": "r²SCAN+U (U = 2.3 eV on Co)", "starting_structure": "a calculated one from the Alexandria database"}, "values": {"sites": {"Ir": {"isomer_shift_mm_per_s": -0.17, "quadrupole_splitting_mm_per_s": 0.49, "Vzz_1e21_V_per_m2": 3.16, "asymmetry": 0, "Vzz_axis": "along c", "contact_hyperfine_field_T": null}}}, "ground_state": {"method": "r²SCAN+U", "program": "dft", "energy_above_hull_meV_per_atom": 61, "magnetic_order": "ferrimagnetic", "kind_of_order_is_decided_in_this_method": false}, "notes_on_the_results": {"notes": ["The parameters are for atoms at rest. Velocities are for the γ ray of 73 keV. They are calculated without the U, on the structure and in the magnetic order that r²SCAN+U gave. The splitting has the sign of eQVzz, for the ground level's tabulated quadrupole moment Q of +751 mb (Stone, IAEA, INDC(NDS)-0833, 2021).", "At Ir the calculation gives a contact hyperfine field of +48.9 T, counted as positive along the crystal's net spin moment.", "By Löwdin's projections in the DFT code, Ir's d orbitals hold 6.81 electrons, and dxy + dx²−y² − (dxz + dyz)/2 − dz² is −0.15, with z along the axis of Vzz. These counts move charge from anions to cations, so they compare only between sites with like neighbours, and to about 0.03 electron. A positive imbalance makes Vzz more positive, but uneven p orbitals, which aren't counted, often outweigh it.", "The isomer shift is against Ir metal, from the density at the nucleus by a straight line that is fitted to the measured shifts of 7 sites. So few sites make the known error itself unsure, and five of them are complex ions, which we calculated in salts of our own choice.", "The remaining notes are on the crystal's structure and ground state.", "The magnetic order is undecided, since the lowest states are too close to rank with confidence.", "The Co and Ir ions lie on a symmetry axis and, by a rough count from the net moment, may have their d level partly filled, and no run started from a Jahn–Teller distortion that alternates from ion to ion. So r²SCAN+U could have missed a gap that needs such a distortion, or an order of the orbitals or charges.", "The electrons with a U may settle in several states, and this is the lowest that a search found in this cell.", "The crystal comes out as a metal with its U, which suits insulators: a U favours moments, and an order of charges or orbitals that would open a gap can be missed.", "We don't give the band gap with spin–orbit coupling, which is in doubt."]}, "run_times": {"this_property": ["r²SCAN single point with electric field gradients (18 atoms, 1,296 k-points, spin-polarised): 1.9 min on 16 vCPUs (Intel Xeon).", "r²SCAN single point with electric field gradients on a coarser k-mesh as a check (18 atoms, 600 k-points, spin-polarised): 3.0 min on 4 vCPUs (Intel Xeon).", "r²SCAN single point (18 atoms, 75 k-points, spin-polarised): 21 s on 4 vCPUs (AMD EPYC).", "r²SCAN single point, 2 runs (18 atoms, 600 k-points, spin-polarised): 35 to 40 s each on 16 vCPUs (AMD EPYC).", "Together these used 63 vCPU-minutes."]}}